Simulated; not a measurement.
{"formula": "BiMn7O12", "space_group": "Cm", "property": "orbital make-up of the electronic states", "method": {"name": "r²SCAN+U (U = 1.7 eV on Mn), with Löwdin's projections of the states", "program": "our DFT code", "known_error": "In our tests on eleven compounds of Cr to Ni, VASP's U, which acts on other orbitals than our DFT code's, gave the d states 1 to 9 points more of the valence edge, in one made the lowest empty state another band's, and moved the d states' centre up by up to 0.4 eV and the anion's p down by up to 0.6 in the five where those were compared, while another choice of orbitals often changes a share by 10 to 60% of itself."}, "notes": ["Our DFT code projects the states on free atoms' orbitals, made orthogonal by Löwdin's method, and our own script averages over energy, so counts and shares are approximate.", "A shell's centre is the mean energy of the middle 80% of its filled states, over all its element's atoms, and its marks are the means around their 10% and 90% points. Its count includes its share of the bonds, so a formally empty shell has one too.", "What a shell has below the lowest energy that is counted, as in the 2s bands of N, O and F, is left out, so its count can be short.", "Energies are from the Fermi level, and states are counted down to −12 eV, or −17 for Bi 6s. A shell may have gaps between its marks, so its centre is a mean and needn't be a level. Weight in a distant band can pull a mark far out, and the centre too.", "The U lowers the filled states of the shell that it acts on and raises the empty ones, so these figures depend on its size.", "Densities of states are of both spins, and are converged to about 5%, except beside narrow peaks and in dips. Those at the Fermi level are averaged over about 0.1 eV, so beside a steep edge they take in its tail.", "The rest of the states lies in shells that aren't named, such as most elements' outer s, or in no orbital, as between the atoms. Most metals' empty p shells aren't projected on, so their neighbours' counts and shares take in part of that weight.", "These states are calculated without spin–orbit coupling, which would split Bi 6p.", "The remaining notes are on the crystal's structure and ground state.", "r²SCAN+U can choose the wrong magnetic order, or give one to a crystal that really has none."], "caution": "The crystal's structure or ground state is in some doubt; see the notes after the results.", "values": {"filled_shells": {"Bi 6s": {"electrons_per_atom": 1.8, "centre_eV": -10.11, "lower_mark_eV": -11.3, "upper_mark_eV": -3.2}, "Bi 6p": {"electrons_per_atom": 1.3, "centre_eV": -5.24, "lower_mark_eV": -7.2, "upper_mark_eV": -2.6}, "Mn 3d": {"electrons_per_atom": 4.9, "centre_eV": -4.61, "lower_mark_eV": -6.9, "upper_mark_eV": -2.0}, "O 2p": {"electrons_per_atom": 5.1, "centre_eV": -4.42, "lower_mark_eV": -6.8, "upper_mark_eV": -2.1}}, "states_at_the_fermi_level_per_eV_per_atom": 0.13, "mean_states_per_eV_per_atom_in_ranges_from_the_fermi_level": {"−1.5 to 0 eV": 0.14, "−0.3 to 0 eV": 0.13, "0 to 0.3 eV": 0.11, "0 to 1.5 eV": 0.18}, "shares_at_the_fermi_level_percent": {"Mn 3d": 50, "O 2p": 42, "the rest": 7}, "states_at_the_fermi_level_per_eV_per_atom_of_its_element": {"Bi 6s": 0.001, "Bi 6p": 0.007, "Mn 3d": 0.18, "O 2p": 0.09}}, "structure": {"cell": {"a": 10.579, "b": 7.436, "c": 7.509, "beta": 134.6}, "sites": [["Bi", "2a", -0.0001, 0, -0.0006], ["Mn", "2a", 0.0282, 0, 0.5034], ["Mn", "2a", 0.5295, 0, 0.0098], ["Mn", "2a", 0.5355, 0, 0.5174], ["Mn", "4b", 0.2769, 0.2421, 0.0112], ["Mn", "4b", 0.2831, 0.2492, 0.508], ["O", "2a", 0.201, 0, 0.8634], ["O", "2a", 0.2066, 0, 0.4933], ["O", "2a", 0.8466, 0, 0.5055], ["O", "2a", 0.8584, 0, 0.136], ["O", "4b", 0.0188, 0.3085, 0.1734], ["O", "4b", 0.0404, 0.3113, 0.8451], ["O", "4b", 0.2288, 0.3269, 0.6998], ["O", "4b", 0.3525, 0.1796, 0.3385]], "relaxed_in": "r²SCAN+U (U = 1.7 eV on Mn)", "starting_structure": "a calculated one from the Materials Project"}, "ground_state": {"method": "r²SCAN+U", "program": "our DFT code", "energy_above_hull_meV_per_atom": 32, "magnetic_order": "ferromagnetic", "kind_of_order_is_decided_in_this_method": false}, "notes_on_the_results": {"notes": ["Within 1.5 eV of the Fermi level the density of states, per eV and atom and averaged over about 0.1 eV, is highest (0.33) at +1.20 eV. Within 1.5 eV of the Fermi level it is lowest (0.054) at −1.30 eV.", "The remaining notes are on the crystal's structure and ground state.", "The electrons with a U may settle in several states, and this is the lowest that a search found in this cell.", "The crystal comes out as a metal with its U, which suits insulators: a U favours moments, and an order of charges or orbitals that would open a gap can be missed."]}, "run_times": {"this_property": ["Our DFT code, r²SCAN+U single point with density of states (20 atoms, 7×7×7 k-mesh, 13×13×13 k-mesh for the density of states, spin-polarised): 5.8 min on 16 vCPUs (AMD EPYC)."]}}